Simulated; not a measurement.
{"formula": "ZnSe", "space_group": "P6_3mc", "property": "electronic permittivity and Born charges", "method": {"name": "HSE06 perturbation theory, with the ions held, on the structure from r²SCAN", "program": "dft", "known_error": "In our tests of HSE06 on 19 crystals without moments, the electronic permittivity was typically 2% from the measured one, and at worst 35% too low."}, "notes": ["Those differ slightly, which adds to the error of any difference between the runs, and can by itself fail a check.", "The indices and the reflectance, at normal incidence, hold well below the gap and above the vibrations, and the polarisability is by Clausius and Mossotti's relation. A single permittivity is a mean over directions, and the single index and the reflectance follow from the mean electronic permittivity. The principal indices are listed lowest first, and the birefringence is their spread.", "Tensors have x along a and y in the plane of a and b, and a Born tensor is that of the atom at its site's listed position, with a row for each direction of the field. An element's sites are numbered in the structure's order.", "The structure's stability wasn't tested in HSE06.", "The remaining notes are on the crystal's structure and ground state.", "A crystal with this formula and space group has been made, but this one began from another, predicted structure, and needn't have the same arrangement of atoms.", "The gap in r²SCAN is typically 20 to 30% too narrow, by our tests."], "caution": "Some of these results are doubtful; see the notes after them.", "structure": {"cell": {"a": 4.005, "c": 19.65}, "sites": [["Zn", "2a", 0, 0, 0], ["Zn", "2b", "1/3", "2/3", 0.1669], ["Zn", "2b", "1/3", "2/3", 0.8333], ["Se", "2a", 0, 0, 0.1251], ["Se", "2b", "1/3", "2/3", 0.2917], ["Se", "2b", "1/3", "2/3", 0.9581]], "relaxed_in": "r²SCAN", "starting_structure": "a calculated one from the Alexandria database"}, "values": {"electronic_permittivity": 6.01, "refractive_index": 2.45, "principal_refractive_indices": [2.448, 2.448, 2.456], "birefringence": 0.008, "reflectance_below_the_gap": 0.177, "electronic_polarisability_Å3_per_formula_unit": 6.79, "electronic_permittivity_tensor": [[5.99, 0, 0], [0, 5.99, 0], [0, 0, 6.03]], "born_charges_e": [{"site": "Zn1", "mean": 2.05, "tensor": [[2.04, 0, 0], [0, 2.04, 0], [0, 0, 2.06]]}, {"site": "Zn2", "mean": 2.03, "tensor": [[2.01, 0, 0], [0, 2.01, 0], [0, 0, 2.08]]}, {"site": "Zn3", "mean": 2.06}, {"site": "Se1", "mean": -2.05, "tensor": [[-2.03, 0, 0], [0, -2.03, 0], [0, 0, -2.09]]}, {"site": "Se2", "mean": -2.04, "tensor": [[-2.04, 0, 0], [0, -2.04, 0], [0, 0, -2.05]]}, {"site": "Se3", "mean": -2.05, "tensor": [[-2.03, 0, 0], [0, -2.03, 0], [0, 0, -2.07]]}]}, "measured": ["Measured on ZnSe (phase not stated): electronic permittivity 5.9 (optical dielectric constant).", "Measured on ZnSe (F-43m): electronic permittivity 5.9.", "Measured on ZnSe (zincblende, F-43m): electronic permittivity 6.1.", "Measured on ZnSe (F-43m): refractive index 2.4462 (polycrystal, at 2000 nm, 293 K).", "Measured on ZnSe (zincblende, F-43m): refractive index 2.43 (at 1400 nm, 300 K).", "Measured on ZnSe (F-43m): refractive index 2.62 (average index, visible)."], "ground_state": {"method": "r²SCAN", "program": "dft", "energy_above_hull_meV_per_atom": 0, "magnetic_order": "none"}, "notes_on_the_results": {"notes": ["The field's k-mesh was a little too coarse. So HSE06's response is corrected by two thirds of the change that r²SCAN shows from that mesh to a converged one, since HSE06's electronic permittivity changed by about that share in our tests. Uncorrected, the mean electronic permittivity is 5.86."]}, "run_times": {"this_property": ["HSE06 single point (12 atoms, 25 k-points): 17 s on 16 vCPUs (AMD EPYC).", "HSE06 DFPT permittivity and Born charges with their ground state (12 atoms, 25 k-points): 8.2 min on 16 vCPUs (AMD EPYC).", "r²SCAN DFPT permittivity and Born charges with their ground state (12 atoms, 25 k-points): 74 s on 4 vCPUs (AMD EPYC).", "r²SCAN DFPT permittivity and Born charges with their ground state (12 atoms, 98 k-points, 200-point k-mesh for the density and further k-points of its own for the field's response): 50 s on 16 vCPUs (AMD EPYC).", "Together these used 2.6 vCPU-hours."]}}